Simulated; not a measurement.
{"formula": "B2P2N2Br4Cl6", "space_group": "Cmce", "property": "band gap", "method": {"name": "HSE06, without phonons or spin–orbit coupling, but for the values that name the coupling", "program": "dft", "known_error": "In our tests on crystals of molecules or rare-gas atoms, HSE06's gap was 2 to 4.6 eV narrower than our G₀W₀'s and 3.8 narrower than one measured band gap, though 0.3 above one edge of absorption."}, "notes": ["HSE06's band edges were sought on its k-mesh, at points where the ground state's bands lie at or near their edges, and where its own levels pointed to a narrower gap. So a place that symmetry doesn't fix is usually taken from those bands, and is only rough.", "Coordinates of k are in the reciprocal axes of the conventional cell."], "values": {"band_gap_eV": 4.45, "gap_type": "indirect", "valence_top_at": "Γ", "conduction_bottom_at": "near k = (1, 0, 0.33)", "least_direct_gap_eV": 4.52, "least_direct_gap_at": "Γ", "band_gap_with_spin_orbit_eV": 4.39}, "structure": {"cell": {"a": 13.199, "b": 11.894, "c": 10.058}, "sites": [["B", "8d", 0.0823, 0, 0], ["P", "8f", 0, 0.0018, 0.2618], ["N", "8f", 0, 0.0156, 0.1071], ["Br", "16g", 0.17, 0.1373, 0.9714], ["Cl", "8f", 0, 0.1544, 0.667], ["Cl", "16g", 0.1215, 0.0726, 0.3388]], "relaxed_in": "r²SCAN+rVV10", "starting_structure": "a measured one from the Crystallography Open Database"}, "ground_state": {"method": "r²SCAN+rVV10", "program": "dft", "energy_above_hull_meV_per_atom": 53, "band_gap_eV": 3.57, "magnetic_order": "none"}, "notes_on_the_results": {"notes": ["The gap with spin–orbit coupling is HSE06's, less the 0.06 eV that the coupling takes from the gap in r²SCAN on this structure."]}, "run_times": {"this_property": ["HSE06 single point with band energies (32 atoms, 8 k-points, bands at 4 k-points): 27 s on 32 vCPUs (Intel Xeon).", "r²SCAN single point (32 atoms, 16 k-points): 23 s on 4 vCPUs (Intel Xeon).", "r²SCAN single point (32 atoms, 60 k-points): 10 s on 16 vCPUs (AMD EPYC).", "r²SCAN single point with band energies, 2 runs (32 atoms, 16 k-points): 15 s (bands at 15 k-points) and 27 s (bands at 40 k-points) on 16 vCPUs (Intel Xeon).", "r²SCAN+SOC single point with band energies (32 atoms, 16 k-points, with a search for the band edges over many further k-points): 68 s on 16 vCPUs (Intel Xeon).", "Together these used 48 vCPU-minutes.", "Of these, the runs added for a study of the band edges with spin–orbit coupling (methods run: r²SCAN, r²SCAN+SOC) used 34 vCPU-minutes.", "A calculation may also rest on runs that weren't added for it."]}}